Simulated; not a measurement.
{"material": "amorphous Lu₀.₆Y₀.₄O₁.₅ on GaN", "family": "amorphous insulators on GaN and silicon carbide", "design": {"channel": "GaN", "host": "Lu", "guest": "Y", "share": 0.4, "nitrogen": 0}, "what": "band alignment of amorphous Lu₀.₆Y₀.₄O₁.₅ on GaN(0001)", "method": "The line-up is the mean of 4 stacks in r²SCAN, and the insulator's edges are the median of 5 vibrating cells in dielectric-dependent PBE0. All were quenched with the learned potential PET-MAD. The channel's edges are HSE06's, with spin–orbit coupling. The code is our DFT code, but for the channel's lattice and spin–orbit shift and the permittivity, which are VASP's. The interfaces are abrupt, with no interlayer. A stack has a gap if r²SCAN gives it over 0.3 eV at its one k-point. The others are averaged in, and the barriers are unsound if they are the majority. VASP is version 6.6.1, in our patched build r9 for the channel, and its unpatched build for the permittivity. Stacks and cells of the glass are tested by their structures, with limits of our own, and those that fail are left out of the means. A stack fails if no chain of bonds leads through its insulator, if it holds a molecule of N₂, or if it partly crystallised. A cell of the glass fails for either of the last two reasons, and also counts as partly crystallised if neighbouring cations' bond-order vectors q₆ overlap by over 0.5 on average. One with a bond between two anions is also run in r²SCAN on 2×2×2 k-points, and fails unless it has a gap of at least 0.5 eV there. Any that fail several tests are counted under only one. The method's own check against measurements was made without these tests. The optical permittivity is from r²SCAN in VASP.", "check_against_measurements": {"summary": "Barriers for holes were compared with 18 photoemission values from three groups, mostly of simple oxides on GaN. A change of insulator within one group's values was 0.63 eV off, against 1.03 eV for predicting no change, but among the metal oxides alone it was hardly better than predicting no change. Barriers for electrons failed the same check (1.6 eV off, no better than no change), and oxynitrides, the interface's own dipole and the other properties are unchecked.", "properties": {"barrier for holes": {"bar": "missed, with an error in a change of 0.63 eV, where 0.5 was allowed and predicting no change gives 1.03", "least_change_taken_as_resolved": "0.65 eV"}}, "failed": {"barrier for electrons": "an error in a change of 1.63 eV, against a bar of 0.50 and 1.60 for predicting no change"}}, "known_limit": "Against 12 measured cases on GaN and SiC, ten of this method's conduction edges were within about 0.8 eV, as often high as low. MgO's was about 3 eV too low, and that of an oxide of Al and Ti 1.5 eV too high. So a change in the barrier for electrons between insulators was no better than predicting none.", "caveats": ["By our own rule, a cell is partly crystallised if its cations' strongest Bragg peak is over half a perfect crystal's. Glassy ones have 0.15 to 0.4 of it, and some lie between.", "The hybrid's gaps of these glasses can miss those of real films by about 2 eV either way. Silica's is 9.9 eV against a measured 8.9 (Afanas'ev and Stesmans, 2000), and MgO's barriers on GaN are 2.3 eV for holes and 0.1 for electrons, against a measured 1.2 and 2.8 (Supardan and colleagues, 2019)."], "percent_of_stacks_with_a_gap": null, "channel_gap_ev": 3.154, "values": {"electron_barrier_ev": null, "hole_barrier_ev": null, "insulator_gap_ev": 5.666, "density_g_cm3": 7.548, "optical_permittivity": 3.753}, "standard_errors_of_sampling": {"electron_barrier_ev": null, "hole_barrier_ev": null, "insulator_gap_ev": 0.096, "density_g_cm3": 0.068, "optical_permittivity": 0.028}, "tests_of_the_structures": {"stacks": {"calculated": 10, "passed": 4, "partly_crystallised": 6}, "cells_of_the_glass": {"calculated": 6, "passed": 5, "partly_crystallised": 1}}, "definitions": "The barrier for holes is the channel's valence edge less the insulator's, and that for electrons is the insulator's conduction edge less the channel's. By our own rule, the glass's valence edge passes over one filled level for every 20 anions, which in oxides usually puts it 0.2 to 0.7 eV under the highest, and with nitrogen can put it further. Its conduction edge passes over up to as many empty levels that are spread over fewer than ten atoms.", "notes_on_the_results": {"why_null": "Values of percent_of_stacks_with_a_gap, electron_barrier_ev and hole_barrier_ev that aren't known to be sound are left out."}, "run_times": ["r²SCAN and HSE06 on the channel's crystal in our DFT code (4 atoms): 11 s on 16 vCPUs (Intel Xeon).", "melt, quench and vibrations of the glass with PET-MAD, 6 runs (100 atoms): 1,246 to 2,812 s each on 4 vCPUs (AMD EPYC).", "r²SCAN relaxation of the glass in our DFT code, 6 runs (100 atoms): 221 to 1,727 s each on 16 vCPUs (AMD EPYC, Intel Xeon).", "levels of the glass in our DFT code, once with HSE06 and twice with dielectric-dependent PBE0, 6 runs (100 atoms): 574 to 1,264 s each on 16 vCPUs (Intel Xeon).", "melt and quench of the insulator on the channel with PET-MAD, 10 runs (277 atoms): 1,015 to 1,578 s each on 16 vCPUs (AMD EPYC).", "r²SCAN relaxation of the stack in our DFT code, 10 runs (367 atoms): 372 to 1,141 s each on 16 vCPUs (Intel Xeon)."]}